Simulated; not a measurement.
{"formula": "RbLiN2H4S2O6", "space_group": "P-1", "property": "relaxed structure and formation energy", "method": {"name": "r²SCAN", "program": "dft", "known_error": "On oxides and halides in our tests, it missed measured formation enthalpies by 0.07 eV per atom and volumes by 1% on average. Its competing phases and elements may have used any of our builds. Put on one zero, their energies agreed within 0.13 meV per atom in nine of ten, but about one magnetic run in fifty ended in another state."}, "notes": ["The hull is built from a list of measured and predicted phases of these elements, in the same method. Most of those were relaxed by a learned potential and then loosely by DFT, which in a few left the potential's cell as it was.", "The formation energy leaves out zero-point energy, which matters with so much hydrogen, and in our tests those of compounds rich in N–H bonds lay 0.06 to 0.19 eV per atom below their measured enthalpies.", "A label such as Rb1 counts that element's sites, in the structure's order.", "Our list of phases has no other structure of this formula, so none was compared.", "The gap in r²SCAN is typically 20 to 30% too narrow, by our tests."], "values": {"formation_energy_eV_per_atom": -1.239, "energy_above_hull_meV_per_atom": 74, "cohesive_energy_eV_per_atom": 4.0, "band_gap_eV": 6.1, "gap_is_direct": false, "least_direct_gap_eV": 6.14, "density_g_per_cm3": 2.46, "volume_Å3_per_atom": 12.02, "magnetic_order": "none", "dimensions_of_bonding": 3, "is_polar": false, "nearest_neighbours_Å": {"N–H": 1.02, "S–O": 1.45, "Li–O": 1.9, "Rb–O": 2.88}, "neighbours": {"Rb1": "9 O at 2.88 to 3.29 Å [1 more O at 3.60 Å]", "Rb2": "9 O at 2.98 to 3.39 Å and 1 N at 3.12 Å [1 more O at 3.60 Å]", "Li1 and Li2": "4 O at 1.90 to 1.94 Å [LiO₄ tetrahedron, angles 101 to 125°]", "N1": "2 H at 1.02 Å (110° apart), 1 S at 1.65 Å and 1 Rb at 3.12 Å", "N2, N3 and N4": "2 H at 1.02 to 1.03 Å (110 to 112° apart) and 1 S at 1.65 to 1.66 Å", "H1": "1 N at 1.02 Å, facing 1 O at 2.41 Å (N–H···O 136°)", "H2, H6 and H8": "1 N at 1.02 to 1.03 Å, facing 1 N at 2.08 to 2.24 Å (N–H···N 155 to 169°)", "H3, H5 and H7": "1 N at 1.02 Å, facing 1 O at 2.04 to 2.22 Å (N–H···O 164 to 170°)", "H4": "1 N at 1.02 Å, facing 1 O at 1.96 Å (N–H···O 170°)", "S1, S2, S3 and S4": "3 O at 1.45 to 1.47 Å and 1 N at 1.65 to 1.66 Å", "O1": "1 S at 1.47 Å, 1 Li at 1.91 Å and 1 Rb at 3.04 Å", "O2": "1 S at 1.47 Å, 1 Li at 1.93 Å and 2 Rb at 2.88 and 3.39 Å", "O3, O4, O5 and O6": "1 S at 1.46 to 1.47 Å, 1 Li at 1.90 to 1.94 Å and 2 Rb at 2.96 to 3.29 Å", "O7": "1 S at 1.46 Å and 1 Rb at 3.00 Å", "O8 and O9": "1 S at 1.46 to 1.47 Å and 1 Li at 1.90 to 1.91 Å", "O10 and O11": "1 S at 1.45 to 1.46 Å and 3 Rb at 2.99 to 3.36 Å", "O12": "1 S at 1.46 Å"}, "shortest_distances_of_other_pairs_Å": {"Rb–S": 3.61, "Rb–Li": 3.72}, "lowest_mixture_of_other_formulas": [{"formula": "(NH4)2SO4", "space_group": "Pna2_1", "share_of_atoms": 0.469, "formation_energy_eV_per_atom": -0.886, "structure_is_from": "the Materials Project"}, {"formula": "RbLiSO4", "space_group": "P2_1/c", "share_of_atoms": 0.438, "formation_energy_eV_per_atom": -2.051, "structure_is_from": "the Materials Project"}, {"formula": "N2", "space_group": "Pa-3", "share_of_atoms": 0.062, "formation_energy_eV_per_atom": -0.016, "structure_is_from": "the Materials Project"}, {"formula": "S", "share_of_atoms": 0.031}], "energy_above_that_mixture_meV_per_atom": 74}, "measured": ["Measured at an unlisted temperature: a = 7.844 Å, b = 9.804 Å, c = 10.825 Å, α = 108.77°, β = 93.29° and γ = 98.64° (Zeitschrift für Kristallographie 216, 513, 2001; COD 8103768). The relaxed volume is 0.7% smaller. In the measured cell, the relaxed fractional coordinates put every atom but H within 0.16 Å of its measured place, and every H within 0.34 Å. A measured place of H is often rough, above all where it was found with X-rays, which hardly see H and put it too near the atom that it is bonded to.", "Measured: volume 12.10 Å³/atom (diffraction)."], "structure": {"cell": {"a": 7.811, "b": 9.785, "c": 10.816, "alpha": 108.94, "beta": 92.8, "gamma": 98.53}, "sites": [["Rb", "2i", 0.2204, 0.4049, 0.3417], ["Rb", "2i", 0.236, 0.396, 0.8562], ["Li", "2i", 0.1072, 0.7738, 0.9492], ["Li", "2i", 0.1196, 0.7896, 0.4579], ["N", "2i", 0.1607, 0.0686, 0.8427], ["N", "2i", 0.3829, 0.8397, 0.2226], ["N", "2i", 0.3936, 0.8287, 0.733], ["N", "2i", 0.4415, 0.2148, 0.5394], ["H", "2i", 0.0308, 0.0272, 0.827], ["H", "2i", 0.2274, -0.005, 0.7833], ["H", "2i", 0.3095, 0.921, 0.2505], ["H", "2i", 0.4519, 0.851, 0.1473], ["H", "2i", 0.4375, 0.324, 0.5752], ["H", "2i", 0.4683, 0.8439, 0.662], ["H", "2i", 0.4676, 0.8391, 0.8174], ["H", "2i", 0.5026, 0.817, 0.389], ["S", "2i", 0.2347, 0.1067, 0.998], ["S", "2i", 0.2405, 0.1214, 0.4921], ["S", "2i", 0.2581, 0.6768, 0.1735], ["S", "2i", 0.2705, 0.6651, 0.6754], ["O", "2i", 0.1242, 0.2123, 0.5697], ["O", "2i", 0.1371, 0.2182, 0.0717], ["O", "2i", 0.1359, 0.6605, 0.0599], ["O", "2i", 0.1636, 0.6722, 0.286], ["O", "2i", 0.1599, 0.6682, 0.5635], ["O", "2i", 0.17, 0.6543, 0.7837], ["O", "2i", 0.2089, 0.1009, 0.3522], ["O", "2i", 0.2041, 0.9754, 0.0365], ["O", "2i", 0.245, 0.9853, 0.5186], ["O", "2i", 0.3768, 0.5721, 0.1414], ["O", "2i", 0.3772, 0.5503, 0.6359], ["O", "2i", 0.4195, 0.164, 0.0058]], "relaxed_in": "r²SCAN", "before_relaxation": {"source": "a measured one from the Crystallography Open Database", "space_group": "P-1", "cell": {"a": 7.844, "b": 9.804, "c": 10.825, "alpha": 108.77, "beta": 93.29, "gamma": 98.64}, "sites": [["Rb", "2i", 0.2238, 0.4046, 0.3398], ["Rb", "2i", 0.2409, 0.3981, 0.855], ["Li", "2i", 0.1099, 0.7763, 0.948], ["Li", "2i", 0.1154, 0.7895, 0.4574], ["N", "2i", 0.1531, 0.0706, 0.8418], ["N", "2i", 0.3794, 0.8372, 0.2207], ["N", "2i", 0.3936, 0.829, 0.7369], ["N", "2i", 0.4391, 0.2111, 0.5376], ["H", "2i", 0.03, 0.026, 0.824], ["H", "2i", 0.218, 0.015, 0.791], ["H", "2i", 0.321, 0.904, 0.24], ["H", "2i", 0.436, 0.845, 0.162], ["H", "2i", 0.443, 0.296, 0.562], ["H", "2i", 0.449, 0.837, 0.687], ["H", "2i", 0.456, 0.839, 0.822], ["H", "2i", 0.499, 0.814, 0.386], ["S", "2i", 0.2341, 0.1084, 0.9952], ["S", "2i", 0.2397, 0.121, 0.4917], ["S", "2i", 0.2548, 0.6772, 0.1729], ["S", "2i", 0.2713, 0.6673, 0.6756], ["O", "2i", 0.1285, 0.2129, 0.5677], ["O", "2i", 0.1316, 0.2089, 0.0721], ["O", "2i", 0.1363, 0.6604, 0.0582], ["O", "2i", 0.159, 0.6742, 0.2831], ["O", "2i", 0.1658, 0.6712, 0.5628], ["O", "2i", 0.1677, 0.6554, 0.7804], ["O", "2i", 0.2084, 0.0994, 0.3527], ["O", "2i", 0.2206, 0.9765, 0.0297], ["O", "2i", 0.2403, 0.9867, 0.5194], ["O", "2i", 0.3697, 0.5718, 0.1439], ["O", "2i", 0.3755, 0.5532, 0.6385], ["O", "2i", 0.4122, 0.1762, 0.0028]]}}, "notes_on_the_results": {"notes": ["DFT reaches this structure both by itself and after a learned potential has taken the relaxation's first steps. No distortion of lower symmetry was looked for, except any that an order of spins or orbitals brings, so the crystal may be unstable against one.", "Through its 4 O, each Li shares corners with 4 S. Through its 1 N and 3 O, each S shares corners with 2 Li. That count leaves out Rb.", "The formation energy is relative to bcc Rb, bcc Li, N₂ molecules, H₂ molecules, orthorhombic S₈ and O₂ molecules.", "The relaxed crystal is itself among the listed phases, one from the Materials Project, and the Materials Project or the COD lists a sample in its space group.", "No moments survive from a start with parallel spins.", "The band gap is indirect, from the zone-boundary point k = (0, 0.5, −0.5) to Γ. The least direct gap lies at Γ. Here k is in the reciprocal axes of the conventional cell."]}, "run_times": {"relaxation_and_ground_state": ["The learned potential PET-MAD, first guess at the structure, which DFT may not use (64 atoms): 26 s on 4 vCPUs (Intel Xeon).", "r²SCAN single point, 3 runs (64 atoms): from 14 s (12 k-points, spin-polarised) to 30 s (60 k-points) on 16 vCPUs, summing to 63 s.", "r²SCAN relaxation, 2 runs (64 atoms, 12 k-points, 10 steps): 29 to 30 s each on 16 vCPUs (AMD EPYC).", "r²SCAN single point with band energies, 2 runs (64 atoms, 12 k-points): 19 s (bands at 14 k-points) and 42 s (bands at 64 k-points) on 16 vCPUs (AMD EPYC).", "Together these used 51 vCPU-minutes."]}}